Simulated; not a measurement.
{"formula": "Sr4CrMoO8", "space_group": "C2/m", "property": "magnetic ground state among collinear orders", "method": {"name": "r²SCAN+U (U = 1 eV on Cr and 2.7 eV on Mo)", "program": "dft", "known_error": "On oxides and halides with a U in our tests, it told rightly whether a magnet has a net moment or is an antiferromagnet in 158 of 184, missed measured ordered moments by 0.3 μB on average, and gave an order to 10 of 11 that really have none. Its competing phases and elements may have used one too. Put on one zero, their energies agreed within 0.13 meV per atom in nine of ten, but about one magnetic run in fifty ended in another state."}, "notes": ["The moments are spins alone, and a site's is that within a sphere whose radius is about 0.4 of its atom's shortest bond. That holds only a third to three quarters of a 4d or 5d ion's spin.", "A label such as O2 counts that element's sites, in the structure's order.", "The gap in r²SCAN+U may be too narrow, but a U on Mo or W can also open a gap in a crystal that is really a metal."], "caution": "Some of these results are doubtful; see the notes after them.", "values": {"magnetic_order": "antiferromagnetic", "kind_of_order_is_decided_in_this_method": true, "net_moment_μB_per_formula_unit": 0.0, "site_moments_μB": {"Cr": [2.3, -2.3], "Mo": [0.51, -0.51], "O2": [0.03, -0.03], "O3": [0.04, -0.04], "O4": [0.04, -0.04]}, "list_of_orders": [{"order": "the ground state's order (spins opposed in none of the Cr–Mo pairs at 3.83 Å, all at 3.94 Å and half at 6.92 Å)", "energy_meV_per_magnetic_atom": -44}, {"order": "spins opposed in all of the Cr–Mo pairs at 3.83 Å, all at 3.94 Å and none at 6.92 Å", "energy_meV_per_magnetic_atom": -21}, {"order": "Cr opposed to Mo (spins opposed in all of the Cr–Mo pairs at 3.83 Å, all at 3.94 Å and all at 6.92 Å)", "energy_meV_per_magnetic_atom": -21}, {"order": "spins opposed in half of the Cr–Mo pairs at 3.83 Å, half at 3.94 Å and half at 6.92 Å", "energy_meV_per_magnetic_atom": -18.1}, {"order": "parallel spins", "energy_meV_per_magnetic_atom": 0}]}, "structure": {"cell": {"a": 5.483, "b": 12.734, "c": 5.48, "beta": 91.37}, "sites": [["Sr", "4g", 0, 0.3512, 0], ["Sr", "4h", 0, 0.1462, 0.5], ["Cr", "2a", 0, 0, 0], ["Mo", "2d", 0, 0.5, 0.5], ["O", "4g", 0, 0.1596, 0], ["O", "4h", 0, 0.3394, 0.5], ["O", "4i", 0.247, 0, 0.7503], ["O", "4i", 0.255, 0, 0.2534]], "relaxed_in": "r²SCAN+U (U = 1 eV on Cr and 2.7 eV on Mo)", "starting_structure": "a guess, made by putting other elements into another crystal's structure, and relaxing or resizing it with learned potentials"}, "ground_state": {"method": "r²SCAN+U", "program": "dft", "energy_above_hull_meV_per_atom": 0}, "notes_on_the_results": {"notes": ["By their coarse meshes of k-points, the list's energies can be several meV off.", "Spins are parallel out to 3.83 Å, and opposed in all of the Cr–Mo pairs at 3.92 Å and in all of the Cr–Cr pairs at 5.48 Å. The spins form alternating (1 1 −1) layers, 3.7 Å apart. The pairs that O bridges at over 140° are Cr–O–Mo at 3.83 Å (180°), all parallel; and Cr–O–Mo at 3.92 Å (179°), all opposed.", "This is the lowest state found from ten collinear starts. The list's distances and energies, per Cr or Mo atom, are from rougher runs with fewer k-points, on the structure relaxed from parallel spins. With the two compared states relaxed and with the full k-points, this state lies 47 meV per Cr or Mo atom below parallel spins. The list leaves out further states, from −1.4 up.", "The electrons with a U may settle in several states, and this is the lowest that a search found in this cell."]}}